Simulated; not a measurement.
{"formula": "Sr3Ca2Al5Sn", "space_group": "P-6m2", "property": "orbital make-up of the electronic states", "method": {"name": "r²SCAN, with Löwdin's projections of the states", "program": "our DFT code", "known_error": "In our tests on 61 crystals, our DFT code and VASP agreed within 0.05 eV on a centre and 1 point on a share nine times in ten, but another choice of orbitals often changes a share by 10 to 60% of itself, and typically moves a centre by 0.1 eV, or by 0.3 for an early metal's d and 0.7 for a metal's p."}, "notes": ["Our DFT code projects the states on free atoms' orbitals, made orthogonal by Löwdin's method, and our own script averages over energy, so counts and shares are approximate.", "A shell's centre is the mean energy of the middle 80% of its filled states, over all its element's atoms, and its marks are the means around their 10% and 90% points. Its count includes its share of the bonds, so a formally empty shell has one too.", "Energies are from the Fermi level, and states are counted down to −17 eV. A shell may have gaps between its marks, so its centre is a mean and needn't be a level. Weight in a distant band can pull a mark far out, and the centre too.", "Densities of states are of both spins, and are converged to about 5%, except beside narrow peaks and in dips. Those at the Fermi level are averaged over about 0.1 eV, so beside a steep edge they take in its tail.", "The rest of the states lies in shells that aren't named, such as most elements' outer s, or in no orbital, as between the atoms. Most metals' empty p shells aren't projected on, so their neighbours' counts and shares take in part of that weight.", "The empty d shells of Sr and Ca are projected on for the shares, and not for the counts.", "The d shells of Sr and Ca are wide enough to take in part of the neighbours' states, so their weight at the Fermi level can be too high.", "These states are calculated without spin–orbit coupling, which would split Sn 5p."], "values": {"filled_shells": {"Al 3p": {"electrons_per_atom": 2.6, "centre_eV": -2.29, "lower_mark_eV": -6.1, "upper_mark_eV": -0.4}, "Sn 5s": {"electrons_per_atom": 1.7, "centre_eV": -6.71, "lower_mark_eV": -7.0, "upper_mark_eV": -5.3}, "Sn 5p": {"electrons_per_atom": 4.1, "centre_eV": -1.21, "lower_mark_eV": -2.2, "upper_mark_eV": -0.4}}, "states_at_the_fermi_level_per_eV_per_atom": 0.37, "mean_states_per_eV_per_atom_in_ranges_from_the_fermi_level": {"−1.5 to 0 eV": 0.65, "−0.3 to 0 eV": 0.49, "0 to 0.3 eV": 0.28, "0 to 1.5 eV": 0.42}, "shares_at_the_fermi_level_percent": {"Al 3p": 42, "Sr 4d": 29, "Sn 5p": 11, "Ca 3d": 9, "the rest": 9}, "states_at_the_fermi_level_per_eV_per_atom_of_its_element": {"Sr 4d": 0.39, "Ca 3d": 0.19, "Al 3p": 0.34, "Sn 5s": 0.01, "Sn 5p": 0.45}}, "structure": {"cell": {"a": 5.731, "c": 10.691}, "sites": [["Sr", "1a", 0, 0, 0], ["Sr", "2h", "1/3", "2/3", 0.3234], ["Ca", "2i", "2/3", "1/3", 0.1925], ["Al", "2g", 0, 0, 0.3037], ["Al", "3k", 0.8285, 0.1715, 0.5], ["Sn", "1c", "1/3", "2/3", 0]], "relaxed_in": "r²SCAN", "starting_structure": "a calculated one from the Open Quantum Materials Database"}, "ground_state": {"method": "r²SCAN", "program": "our DFT code", "energy_above_hull_meV_per_atom": 61, "magnetic_order": "none"}, "notes_on_the_results": {"notes": ["Within 1.5 eV of the Fermi level the density of states, per eV and atom and averaged over about 0.1 eV, is highest (0.89) at −1.25 eV. It stays above half of that from −1.63 to −0.73 eV, which reaches beyond those 1.5 eV. Within 1.5 eV of the Fermi level it is lowest (0.12) at +0.45 eV."]}, "run_times": {"this_property": ["Our DFT code, r²SCAN single point with density of states, 2 runs (11 atoms, 196 k-points, 1,014-point k-mesh for the density of states): 24 to 26 s each on 16 vCPUs (AMD EPYC).", "Of these, the runs added for the analysis of the shells (methods run: r²SCAN) used 6.4 vCPU-minutes.", "Of these, the runs added for the analysis of the Fermi level (methods run: r²SCAN) used 6.9 vCPU-minutes.", "A calculation may also rest on runs that weren't added for it."]}}